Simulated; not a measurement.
{"formula": "Tl2CuNiF6", "space_group": "P4/mmm", "property": "band gap", "method": {"name": "HSE06, without phonons or spin–orbit coupling, but for the values that name the coupling", "program": "dft", "known_error": "In our tests on 44 magnetic insulators of 3d metals, HSE06 missed the measured gap, mostly an edge of absorption, by 0.7 eV on average, and was usually too wide."}, "notes": ["Whether the gap is direct is judged in the zone of the magnetic cell, which is twice as large as the crystal's primitive cell and folds its bands.", "HSE06 can hold up moments and open a false gap in a compound that is really a metal, as many with one d electron or a mixed valence are.", "That is with the moments along c, and is only an estimate, since a magnet's band edges may be other states in the two methods.", "The remaining notes are on the crystal's structure and ground state.", "r²SCAN+U can choose the wrong magnetic order, or give one to a crystal that really has none."], "caution": "The crystal's structure or ground state is in some doubt; see the notes after the results.", "structure": {"cell": {"a": 4.001, "c": 8.611}, "sites": [["Tl", "2g", 0, 0, 0.2579], ["Cu", "1c", 0.5, 0.5, 0], ["Ni", "1d", 0.5, 0.5, 0.5], ["F", "2e", 0, 0.5, 0.5], ["F", "2f", 0, 0.5, 0], ["F", "2h", 0.5, 0.5, 0.2623]], "relaxed_in": "r²SCAN+U (U = 2.4 eV on Ni)", "starting_structure": "a calculated one, made by putting other elements into a structure from the Materials Project or the Crystallography Open Database and relaxing it with the learned potential PET-OMat"}, "values": {"band_gap_eV": 2.17, "gap_type": "direct", "least_direct_gap_eV": 2.17, "band_gap_with_spin_orbit_eV": 2.17, "sizes_of_the_largest_moments_within_atomic_spheres_μB": {"Ni": 1.75, "Cu": 0.84}}, "ground_state": {"method": "r²SCAN+U", "program": "dft", "energy_above_hull_meV_per_atom": 27, "band_gap_eV": 0.33, "band_gap_with_spin_orbit_eV": 0.33, "magnetic_order": "antiferromagnetic", "kind_of_order_is_decided_in_this_method": false}, "notes_on_the_results": {"notes": ["Spin–orbit coupling doesn't change the gap in r²SCAN+U on this structure, and so is taken not to change HSE06's.", "The coupling changes the ground state's gap by at most a third, and on average narrows its direct gaps by under a third of the least one, so the bands are taken not to be inverted by it.", "The remaining notes are on the crystal's structure and ground state.", "The magnetic order is undecided, since a last start reached a state below the one that is given, and no other orders were tried there.", "The gap depends on the order: in r²SCAN+U and on the same k-points, another state, with a net moment of 1.0 μB per formula unit, has no gap.", "Relaxed from bonds that are long and short in turn from ion to ion, which the starting structure's symmetry forbids, the crystal reaches a state with opposed spins that lies 70 meV per Cu or Ni atom below the state that is given, with a gap of about 1.3 eV. That shifts atoms by up to 0.19 Å, and the gain includes any tilts or other moves that come with it. So it would distort, and the values are the undistorted crystal's."]}, "run_times": {"this_property": ["HSE06 single point (20 atoms, 32 k-points, spin-polarised): 35 s on 16 vCPUs (AMD EPYC)."]}}